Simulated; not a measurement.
{"formula": "Rb2NaInO3", "space_group": "Cmme", "property": "relaxed structure and formation energy", "method": {"name": "r²SCAN", "program": "dft", "known_error": "On oxides and halides in our tests, it missed measured formation enthalpies by 0.07 eV per atom and volumes by 1% on average. Its competing phases and elements may have used any of our builds. Put on one zero, their energies agreed within 0.13 meV per atom in nine of ten, but about one magnetic run in fifty ended in another state."}, "notes": ["A learned potential took the relaxation's first steps, and DFT finished it. No distortion of lower symmetry was looked for, except any that an order of spins or orbitals brings, so the crystal may be unstable against one.", "The hull is built from a list of measured and predicted phases of these elements, in the same method. Most of those were relaxed by a learned potential and then loosely by DFT, which in a few left the potential's cell as it was.", "A label such as Rb1 counts that element's sites, in the structure's order.", "The formation energy is relative to bcc Rb, bcc Na, tetragonal In and O₂ molecules.", "Our list of phases has no other structure of this formula, so none was compared.", "The gap of an oxide of Zn, Cd, In or tetravalent Sn in r²SCAN is often half the real one."], "values": {"formation_energy_eV_per_atom": -1.553, "energy_above_hull_meV_per_atom": 26, "cohesive_energy_eV_per_atom": 3.48, "band_gap_eV": 2.35, "gap_is_direct": true, "least_direct_gap_eV": 2.35, "density_g_per_cm3": 4.37, "volume_Å3_per_atom": 19.38, "magnetic_order": "none", "dimensions_of_bonding": 3, "is_polar": false, "nearest_neighbours_Å": {"In–O": 2.04, "Na–O": 2.36, "Rb–O": 2.89}, "neighbours": {"Rb1": "6 O (2 at 2.89 and 4 at 3.05 Å)", "Rb2": "4 O (2 at 2.91 and 2 at 2.96 Å) [RbO₄, with angles of 70, 73 and 131°]", "Na": "4 O at 2.36 Å [NaO₄ tetrahedron, angles 91 to 123°]", "In": "4 O (2 at 2.04 and 2 at 2.09 Å) [InO₄ tetrahedron, angles 106 to 119°]", "O1": "2 In at 2.09 Å (180° apart) and 4 Rb (2 at 2.89 and 2 at 2.91 Å)", "O2": "1 In at 2.04 Å, 2 Na at 2.36 Å and 3 Rb (1 at 2.96 and 2 at 3.05 Å)"}, "shortest_distances_of_other_pairs_Å": {"Rb–Rb": 3.32, "Na–Na": 3.32, "Rb–In": 3.41, "Rb–Na": 3.53}, "lowest_mixture_of_other_formulas": [{"formula": "Rb8In2O7", "space_group": "P2_1/c", "share_of_atoms": 0.486, "formation_energy_eV_per_atom": -1.464, "structure_is_by_analogy": true}, {"formula": "Rb2Na3InO4", "space_group": "Pnnm", "share_of_atoms": 0.286, "formation_energy_eV_per_atom": -1.534, "structure_is_from": "the Materials Project"}, {"formula": "NaInO2", "space_group": "R-3m", "share_of_atoms": 0.229, "formation_energy_eV_per_atom": -1.88, "structure_is_from": "the Materials Project"}], "energy_above_that_mixture_meV_per_atom": 26}, "structure": {"cell": {"a": 6.645, "b": 11.575, "c": 7.056}, "sites": [["Rb", "4a", 0.25, 0, 0], ["Rb", "4g", 0, 0.25, 0.3381], ["Na", "4b", 0.25, 0, 0.5], ["In", "4g", 0, 0.25, 0.8213], ["O", "4e", 0.25, 0.25, 0], ["O", "8m", 0, 0.098, 0.6756]], "relaxed_in": "r²SCAN", "before_relaxation": {"source": "a calculated one, made by putting other elements into a structure from the Materials Project or the Crystallography Open Database and relaxing it with the learned potential PET-OMat", "space_group": "Cmme", "cell": {"a": 6.758, "b": 11.775, "c": 7.132}, "sites": [["Rb", "4a", 0.25, 0, 0], ["Rb", "4g", 0, 0.25, 0.3374], ["Na", "4b", 0.25, 0, 0.5], ["In", "4g", 0, 0.25, 0.8209], ["O", "4e", 0.25, 0.25, 0], ["O", "8m", 0, 0.0985, 0.6756]]}}, "notes_on_the_results": {"notes": ["Through its 4 O, Na shares edges with 2 Na, and corners with 4 In. Through its 4 O, In shares corners with 4 Na and 2 In (In–O–In 180°). That count leaves out Rb.", "No moments survive from a start with parallel spins.", "The band gap is direct, at Γ."]}, "run_times": {"relaxation_and_ground_state": ["r²SCAN single point, 2 runs (14 atoms): 12 s (36 k-points, spin-polarised) and 25 s (144 k-points) on 4 vCPUs (Intel Xeon).", "r²SCAN relaxation (14 atoms, 36 k-points, 5 steps): 18 s on 4 vCPUs (Intel Xeon).", "r²SCAN single point with band energies (14 atoms, 36 k-points, bands at 64 k-points): 8 s on 16 vCPUs (Intel Xeon).", "r²SCAN single point with band energies (14 atoms, 36 k-points, bands at 5 k-points): 8 s on 4 vCPUs (Intel Xeon).", "Together these used 6.3 vCPU-minutes."]}}